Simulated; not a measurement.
{"formula": "Y5Sc", "space_group": "P-62m", "property": "optical response and colour of a metal", "method": {"name": "r²SCAN", "program": "dft", "known_error": "In our tests on 21 metals, its reflectance near 633 nm missed the measured one by 4 percentage points in the median, but by 19 to 28 in copper, TiN and AuAl₂, and in an earlier test by 38 in VN."}, "notes": ["The spectrum is that of independent particles, without local fields or spin–orbit coupling. The free electrons' damping isn't calculated, but taken as 0.1 eV. The transitions between bands are smeared by 0.1 eV, and their lifetimes, which would smooth peaks and dips, are left out.", "A reflectance is a flat surface's at normal incidence, and the colour is that of its mirror reflection in daylight. They and ε are means over polarisations. The film is free-standing and has that mean ε, and the sunlight is AM1.5G. The sphere is far smaller than the wavelength, and a value for a range is a mean over photon energy. The dip is the lowest clear local minimum from 390 to 750 nm, and its place is only rough.", "These are the figures of the magnetic order that is given, and can change much with that order. The plasma energy and colour can be far off if the moments are false.", "The lowest plasmon is taken as the first energy at which ε₁ rises through zero with an ε₂ under 2, or under 5 if that zero is sharp. The strongest peak of energy loss can lie far higher. Over 8 eV ε₁ often grazes zero, so the plasmon can be many eV wide, and another zero could have counted. Its energy hasn't been tested against measurement.", "The remaining notes are on the crystal's structure and ground state.", "r²SCAN can give a metal moments that are too large, or that the real one lacks, and can choose the wrong order."], "values": {"unscreened_plasma_energy_of_free_electrons_eV": 2.57, "least_unscreened_plasma_energy_over_polarisations_eV": 2.08, "polarisation_of_plasmon_and_onset": "along c", "lowest_plasmon_eV": 11.9, "interband_onset_eV": null, "reflectance_percent": {"450 nm": 56, "550 nm": 54, "633 nm": 53, "650 nm": 52}, "permittivity_at_633_nm": {"ε1": 0.63, "ε2": 20}, "dip_in_reflectance": {"wavelength_nm": 700, "reflectance_percent": 50}, "interband_ε2": {"0.5 eV": 25, "0.75 eV": 29, "1 eV": 28, "1.25 eV": 24, "1.5 eV": 21, "2 eV": 20, "3 eV": 11, "5 eV": 4.3}, "colour_CIELAB": {"L*": 78, "a*": 1, "b*": -1, "C*": 2}, "sunlight_absorbed_by_an_opaque_piece_percent": 45, "daylight_through_a_10_nm_film_percent": 25, "width_of_hyperbolic_range_eV": 0.0, "absorption_of_a_small_sphere_in_water_um2_per_um3": {"400 to 700 nm": 18, "700 to 1350 nm": 6.0}, "mean_interband_ε2_from_800_to_2500_nm": 26}, "structure": {"cell": {"a": 6.211, "c": 5.779}, "sites": [["Y", "2c", "1/3", "2/3", 0], ["Y", "3g", 0.3235, 0, 0.5], ["Sc", "1a", 0, 0, 0]], "relaxed_in": "r²SCAN", "starting_structure": "a calculated one from the Open Quantum Materials Database"}, "ground_state": {"method": "r²SCAN", "program": "dft", "energy_above_hull_meV_per_atom": 20, "magnetic_order": "ferromagnetic"}, "notes_on_the_results": {"notes": ["The free electrons' plasma energy is 2.57 eV (2.1 across c and 3.3 along c). The plasmon is given for light polarised along c, where the crystal conducts best. That polarisation's ε₁ first rises through zero at 0.62 eV, but with an ε₂ of 23 that is too damped to count as a plasmon. The lowest zero that is sharp, or has little loss, is the plasmon at 11.90 eV.", "For light polarised along c, the ε₂ of the transitions between bands is already over 1 at 0.3 eV, the lowest energy that is looked at, so no onset is given. A clear window, in which it stays under 1 just above the plasmon, is looked for only where the plasmon lies under 5 eV.", "At 633 nm, by axis, ε is 1.7 + 21i across c and −1.4 + 18i along c.", "Between 0.5 and 5 eV, a small sphere of it in water absorbs with its most prominent peak at 4.54 eV, where its cross-section for each volume is 101 μm² per μm³ and ε is −2.4 + 3.1i for the polarisation that absorbs most. The sphere's plasmon needs ε₁ near −3.5 and a small ε₂.", "From 6.76 eV to 7.42 eV, ε₁ is negative for one polarisation and positive for another, and that is the widest of several such stretches. But to count as hyperbolic it has to be larger in size than ε₂ in both, and no such range is 0.05 eV wide. Within that stretch it comes nearest at 6.92 eV, where ε is −0.44 + 3.2i across c and 0.43 + 2.9i along c."]}, "run_times": {"this_property": ["r²SCAN single point with independent-particle optics (6 atoms, 640 k-points, 83 empty bands, k·p interpolation between the k-points, spin-polarised): 32 min on 4 vCPUs (AMD EPYC)."]}}